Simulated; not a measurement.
{"formula": "Ba3Zn2Ga4", "space_group": "P-6m2", "property": "magnetic moments under pressure", "method": {"name": "r²SCAN, from cells of slightly less and more volume with the shape and atoms relaxed, at 0 K", "program": "dft", "known_error": "In our tests of r²SCAN on three strongly magnetic metals, the net moment's fall with pressure was within 12% of the measured one in two of them, but three times too small in YFe₂, and in 29 crystals whose d ln m/d ln V was 1 or more, another meta-GGA found no magnetic order in half, and typically differed by a factor of two in the rest."}, "caution": "The crystal's structure or ground state is in some doubt; see the notes after the results.", "values": {"log_moment_slope_with_log_volume": 0.06, "hydrostatic_bulk_modulus_GPa": 38.4}, "structure": {"cell": {"a": 4.404, "c": 30.757}, "sites": [["Ba", "2g", 0, 0, 0.084], ["Ba", "2g", 0, 0, 0.2507], ["Ba", "2g", 0, 0, 0.4164], ["Zn", "1c", "1/3", "2/3", 0], ["Zn", "1e", "2/3", "1/3", 0], ["Zn", "2h", "1/3", "2/3", 0.3336], ["Ga", "1d", "1/3", "2/3", 0.5], ["Ga", "1f", "2/3", "1/3", 0.5], ["Ga", "2h", "1/3", "2/3", 0.1671], ["Ga", "2i", "2/3", "1/3", 0.1671], ["Ga", "2i", "2/3", "1/3", 0.3336]], "relaxed_in": "r²SCAN", "starting_structure": "a calculated one from the Alexandria database"}, "ground_state": {"method": "r²SCAN", "program": "dft", "energy_above_hull_meV_per_atom": 23, "magnetic_order": "ferrimagnetic", "kind_of_order_is_decided_in_this_method": false}, "notes_on_the_results": {"notes": ["With 2% less and more volume (steps of 0.02 in ln V), and the shape and atoms relaxed, in the same magnetic order, the pressure changes by +0.80 and −0.74 GPa, which is a bulk modulus of 38.4 GPa. Each 1% of volume changes a by 0.30% and c by 0.40%.", "The integral of the spin density's size, which is 0.14 μB per atom, changes by −0.16% when squeezed and by +0.06% when stretched, so d ln m/d ln V is 0.06. The net moment changes by +0.008 and −0.008 μB per formula unit.", "The remaining notes are on the crystal's structure and ground state.", "DFT often gives a metal weak moments that the real one lacks, so this one's may not be real."]}, "run_times": {"this_property": ["r²SCAN relaxation in a fixed cell, 5 runs (18 atoms, 242 k-points, spin-polarised): from 1.7 min (1 step) to 5.0 min (3 steps) on 16 vCPUs, summing to 13 min."]}}